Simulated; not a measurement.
{"formula": "BaCuSi4O10", "space_group": "P4/ncc", "property": "Bader charges", "method": {"name": "r²SCAN+U (U = 3 eV on Cu), with Bader's analysis of the density", "program": "our DFT code", "known_error": "In our tests on over 100 crystals, our DFT code's and VASP's mean charges of an element differed by 0.01 e in the median, and by about 0.3 e at most, in perchlorates, where our DFT code's match a calculation with all the electrons."}, "notes": ["Sites are numbered by element in the order of the structure's list, and are given only where an element's atoms differ by 0.05 e or more.", "A Bader charge is not an oxidation state: in a salt it's usually smaller, and in an alloy it also counts how the atoms share the space.", "Our own script averages the atoms' charges, and gives any maximum of the density on a bond between two like atoms of a non-metal or metalloid to those atoms.", "The remaining notes are on the crystal's structure and ground state.", "In our tests on ten oxides and oxychlorides of divalent Cu, the gap in r²SCAN with a U missed measured ones by 0.4 eV on average, and was from 1.0 too narrow to 0.4 too wide.", "r²SCAN+U can choose the wrong magnetic order, or give one to a crystal that really has none."], "caution": "The crystal's structure or ground state is in some doubt; see the notes after the results.", "structure": {"origin_choice": 2, "cell": {"a": 7.459, "c": 16.273}, "sites": [["Ba", "4b", 0.75, 0.25, 0], ["Cu", "4c", 0.25, 0.25, 0.0952], ["Si", "16g", 0.0161, 0.0631, 0.3456], ["O", "8f", 0.527, 0.473, 0.25], ["O", "16g", 0.0008, 0.2218, 0.8637], ["O", "16g", 0.028, 0.1175, 0.091]], "relaxed_in": "r²SCAN+U (U = 3 eV on Cu)", "starting_structure": "a measured one from the Crystallography Open Database"}, "values": {"mean_charges_e": {"Ba": 1.69, "Cu": 1.27, "Si": 3.35, "O": -1.64}, "charges_of_unlike_sites_e": {"O1": -1.7, "O2": -1.7, "O3": -1.54}, "mean_basin_volumes_Å3": {"Ba": 24.4, "Cu": 14.1, "Si": 2.8, "O": 17.5}}, "ground_state": {"method": "r²SCAN+U", "program": "our DFT code", "energy_above_hull_meV_per_atom": 3, "magnetic_order": "ferromagnetic", "kind_of_order_is_decided_in_this_method": false}, "notes_on_the_results": {"notes": ["The remaining notes are on the crystal's structure and ground state.", "The magnetic order is undecided, since the lowest states are too close to rank with confidence."]}, "run_times": {"this_property": ["Our DFT code, r²SCAN+U single point with Bader charges (64 atoms, 75 k-points, spin-polarised): 2.2 min on 16 vCPUs (AMD EPYC)."]}}